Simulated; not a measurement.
{"formula": "Ba2Ir3O9", "space_group": "I23", "property": "a calculation that gave no result", "of": {"calculation": "a slab", "settings": {"faces": 3, "most_electrons": 2100, "hybrid_electrons": 1200, "states": true, "thickness": 12, "hybrid": false}, "face": "(1 1 0)", "cut": "2 of 3"}, "method": {"name": "a slab, for the crystal as relaxed in r²SCAN", "program": "dft"}, "notes": ["The remaining notes are on the crystal's structure and ground state.", "Without a U, r²SCAN can turn an insulating oxide or halide with moments into a metal.", "The magnetic orders were compared without spin–orbit coupling, which is strong on Ir, and can change which is lowest.", "r²SCAN can give a metal moments that are too large, or that the real one lacks, and can choose the wrong order."], "structure": {"cell": {"a": 9.452}, "sites": [["Ba", "8c", 0.1893, 0.1893, 0.1893], ["Ir", "12e", 0.3433, 0.5, 0], ["O", "12d", 0.3597, 0, 0], ["O", "24f", 0.0155, 0.3425, 0.7054]], "relaxed_in": "r²SCAN", "starting_structure": "a calculated one from the Materials Project"}, "ground_state": {"method": "r²SCAN", "program": "dft", "energy_above_hull_meV_per_atom": 0, "magnetic_order": "antiferromagnetic"}, "notes_on_the_results": {"notes": ["The slab of (1 1 0) gave no values. A run needed more time or memory than it was given.", "The remaining notes are on the crystal's structure and ground state.", "Spin–orbit coupling takes the ground state's largest spin moment from 0.33 to 0.16 μB."]}, "run_times": {"this_calculation": ["The learned potential PET-OMat, first guess at the structure, which DFT may not use (56 atoms): 8 s on 4 vCPUs (Intel Xeon).", "The learned potential PET-OMat, screening and relaxations of candidate slabs, 6 runs: from 8 s (at most 96 atoms) to 5.6 min (at most 156 atoms, 3 faces) on 16 vCPUs, summing to 12 min.", "r²SCAN relaxation in a fixed cell, 3 runs (112 atoms, spin-polarised, cell with vacuum): from 94 min (12 k-points, 8 steps) to 2.0 h (12 k-points, 16 steps) on 32 vCPUs (AMD EPYC), summing to 5.2 h.", "r²SCAN relaxation in a fixed cell, 2 runs (112 atoms, 9 k-points, spin-polarised, cell with vacuum): 57 min (7 steps) and 95 min (11 steps) on 16 vCPUs (AMD EPYC).", "r²SCAN single point, 6 runs (spin-polarised): from 11 min (112 atoms, 25 k-points, cell with vacuum) to 2.0 h (112 atoms, 30 k-points, cell with vacuum) on 32 vCPUs, summing to 7.6 h.", "r²SCAN single point, 2 runs (56 atoms, spin-polarised): 12 min (252 k-points) and 18 min (300 k-points) on 16 vCPUs (AMD EPYC).", "r²SCAN relaxation in a fixed cell, with its SCF unconverged, 2 runs (112 atoms, 12 k-points, spin-polarised, cell with vacuum): 52 to 98 min each on 32 vCPUs.", "r²SCAN relaxation in a fixed cell, out of memory (112 atoms, 12 k-points, spin-polarised, cell with vacuum): 4 s on 32 vCPUs (AMD EPYC).", "r²SCAN single point, with its SCF unconverged (112 atoms, 25 k-points, spin-polarised, cell with vacuum): 38 min on 32 vCPUs (AMD EPYC).", "Together these used 562 vCPU-hours."]}}